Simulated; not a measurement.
{"formula": "Ta2Co2AlSb", "space_group": "I-42d", "property": "band gap", "method": {"name": "HSE06, without phonons or spin–orbit coupling, but for the values that name the coupling", "program": "dft", "known_error": "In our tests on eight compounds of Cr, Fe, Co or Ni without moments, HSE06's gap was always wider than the measured one, by 0.5 to 2.3 eV, about as much as it lay above plain r²SCAN's."}, "notes": ["The change that spin–orbit coupling makes to the gap is from HSE06 made self-consistent with it.", "The remaining notes are on the crystal's structure and ground state.", "r²SCAN puts the magnetic metals Cr, Fe and Co too low in energy beside many of their compounds, so one that has been made can seem unstable, most of all where that element is among its competing phases."], "values": {"band_gap_eV": 1.37, "gap_type": "direct", "valence_top_at": "Γ", "conduction_bottom_at": "Γ", "least_direct_gap_eV": 1.37, "band_gap_with_spin_orbit_eV": 1.31, "least_direct_gap_with_spin_orbit_eV": 1.31}, "structure": {"cell": {"a": 5.818, "c": 11.63}, "sites": [["Ta", "8c", 0, 0, 0.2434], ["Co", "8d", 0.2466, 0.25, 0.125], ["Al", "4a", 0, 0, 0], ["Sb", "4b", 0, 0, 0.5]], "relaxed_in": "r²SCAN", "starting_structure": "a calculated one from the Open Quantum Materials Database"}, "ground_state": {"method": "r²SCAN", "program": "dft", "energy_above_hull_meV_per_atom": 51, "band_gap_eV": 1.11, "band_gap_with_spin_orbit_eV": 1.05, "magnetic_order": "none"}, "run_times": {"this_property": ["HSE06 single point with band energies (12 atoms, 75 k-points, bands at 5 k-points): 35 s on 16 vCPUs (AMD EPYC).", "HSE06 single point (12 atoms, 16 k-points): 10 s on 16 vCPUs (AMD EPYC).", "HSE06+SOC single point (12 atoms, 16 k-points): 55 s on 16 vCPUs (AMD EPYC).", "Together these used 27 vCPU-minutes."]}}